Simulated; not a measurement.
{"material": "amorphous Al₀.₅Sc₀.₅O₀.₉₁N₀.₃₉ on 4H-SiC", "family": "amorphous insulators on GaN and silicon carbide", "design": {"channel": "4H-SiC", "host": "Al", "guest": "Sc", "share": 0.5, "nitrogen": 0.3}, "what": "one cell of amorphous Al₀.₅Sc₀.₅O₀.₉₁N₀.₃₉", "formula": "Al26Sc26N20O48", "method": "Quenched from the melt with the learned potential PET-MAD, which also gave the vibrations, and relaxed with its cell in r²SCAN (our DFT code). The gap with vibrations is from one snapshot, so its difference from the gap at rest is noisy. A gap is at Γ. It passes over one filled level for every 20 anions, and up to as many empty ones that are spread over fewer than ten atoms. The optical permittivity is from r²SCAN in VASP.", "check_against_measurements": {"summary": "Barriers for holes were compared with 18 photoemission values from three groups, mostly of simple oxides on GaN. A change of insulator within one group's values was 0.63 eV off, against 1.03 eV for predicting no change, but among the metal oxides alone it was hardly better than predicting no change. Barriers for electrons failed the same check (1.6 eV off, no better than no change), and oxynitrides, the interface's own dipole and the other properties are unchecked.", "properties": {"barrier for holes": {"bar": "missed, with an error in a change of 0.63 eV, where 0.5 was allowed and predicting no change gives 1.03", "least_change_taken_as_resolved": "0.65 eV"}}, "failed": {"barrier for electrons": "an error in a change of 1.63 eV, against a bar of 0.50 and 1.60 for predicting no change"}}, "known_limit": "Against 12 measured cases on GaN and SiC, ten of this method's conduction edges were within about 0.8 eV, as often high as low. MgO's was about 3 eV too low, and that of an oxide of Al and Ti 1.5 eV too high. So a change in the barrier for electrons between insulators was no better than predicting none.", "caveats": ["By our own rule, a cell is partly crystallised if its cations' strongest Bragg peak is over half a perfect crystal's. Glassy ones have 0.15 to 0.4 of it, and some lie between.", "The hybrid's gaps of these glasses can miss those of real films by about 2 eV either way. Silica's is 9.9 eV against a measured 8.9 (Afanas'ev and Stesmans, 2000), and MgO's barriers on GaN are 2.3 eV for holes and 0.1 for electrons, against a measured 1.2 and 2.8 (Supardan and colleagues, 2019)."], "quench_ps": 13.8, "partly_crystallised": false, "gap_ev": {"r2scan": 3.484, "hse06": 4.38, "dielectric_dependent_pbe0": 5.063, "dielectric_dependent_pbe0_with_vibrations": 4.841}, "cations": {"Al": {"anions_around": 4.115, "median_bond_angstrom": 1.83}, "Sc": {"anions_around": 5.423, "median_bond_angstrom": 2.136}}, "largest_force_left_ev_angstrom": 0.042, "structure_from_learned_potential": {"lattice_angstrom": [[11.384, 0.0, 0.0], [0.0, 11.384, 0.0], [0.0, 0.0, 11.384]], "sites_fractional": [["O", 0.9128, 0.3203, 0.4273], ["Al", 0.1241, 0.0063, 0.9948], ["O", 0.3208, 0.5742, 0.766], ["O", 0.4493, 0.9952, 0.1684], ["Al", 0.1938, 0.058, 0.476], ["O", 0.8251, 0.2944, 0.0245], ["Al", 0.5546, 0.4349, 0.7451], ["Sc", 0.0949, 0.3486, 0.8247], ["O", 0.0629, 0.4593, 0.2784], ["Al", 0.5602, 0.6191, 0.2974], ["Sc", 0.4549, 0.8874, 0.4259], ["O", 0.5482, 0.0344, 0.4156], ["N", 0.1433, 0.7328, 0.3057], ["Sc", 0.5587, 0.1265, 0.5633], ["O", 0.2673, 0.6212, 0.5142], ["N", 0.924, 0.43, 0.8276], ["N", 0.7909, 0.8831, 0.9092], ["O", 0.5929, 0.3579, 0.1105], ["Sc", 0.0536, 0.8274, 0.696], ["Al", 0.9387, 0.5495, 0.2435], ["O", 0.0396, 0.2472, 0.6947], ["O", 0.9808, 0.7, 0.7991], ["O", 0.0091, 0.5978, 0.0912], ["O", 0.2623, 0.5939, 0.9917], ["O", 0.0334, 0.1381, 0.9809], ["Al", 0.3269, 0.1987, 0.6695], ["Sc", 0.2687, 0.4822, 0.6217], ["Sc", 0.4119, 0.3871, 0.1905], ["Al", 0.6636, 0.5956, 0.842], ["Al", 0.1471, 0.5138, 0.0782], ["O", 0.2792, 0.2982, 0.7838], ["Sc", 0.8767, 0.0894, 0.2713], ["N", 0.3581, 0.7901, 0.1145], ["Al", 0.5319, 0.3491, 0.9654], ["Sc", 0.6445, 0.614, 0.5901], ["O", 0.4703, 0.4824, 0.6249], ["N", 0.2142, 0.0862, 0.6351], ["Al", 0.6327, 0.8368, 0.8905], ["N", 0.2805, 0.9443, 0.4021], ["Sc", 0.2114, 0.5302, 0.3629], ["O", 0.0076, 0.2025, 0.2183], ["N", 0.7492, 0.7707, 0.5313], ["O", 0.5946, 0.2986, 0.8087], ["Sc", 0.3179, 0.2125, 0.9504], ["N", 0.0148, 0.7978, 0.5208], ["Sc", 0.0659, 0.3011, 0.3553], ["O", 0.6666, 0.9381, 0.1909], ["Al", 0.091, 0.2398, 0.092], ["N", 0.4098, 0.2474, 0.5435], ["Al", 0.7406, 0.3303, 0.1535], ["Al", 0.366, 0.5169, 0.9024], ["O", 0.1097, 0.4846, 0.7093], ["O", 0.8263, 0.2841, 0.6248], ["O", 0.7308, 0.2023, 0.2415], ["N", 0.6133, 0.7334, 0.7644], ["Sc", 0.306, 0.9729, 0.748], ["Al", 0.5196, 0.8461, 0.1714], ["O", 0.8056, 0.0944, 0.4397], ["O", 0.8295, 0.7823, 0.1183], ["O", 0.4918, 0.8157, 0.583], ["O", 0.4305, 0.207, 0.2746], ["O", 0.8359, 0.4512, 0.1797], ["Al", 0.3549, 0.6323, 0.1192], ["Sc", 0.391, 0.7263, 0.7113], ["O", 0.2146, 0.1796, 0.3731], ["N", 0.6767, 0.9985, 0.6778], ["O", 0.2419, 0.2083, 0.117], ["Sc", 0.5785, 0.1006, 0.2544], ["Sc", 0.9276, 0.76, 0.9611], ["O", 0.068, 0.8596, 0.9886], ["Al", 0.8113, 0.998, 0.7814], ["Al", 0.3443, 0.2609, 0.3998], ["Al", 0.998, 0.784, 0.35], ["N", 0.2605, 0.0358, 0.9134], ["O", 0.8542, 0.0461, 0.0981], ["O", 0.695, 0.633, 0.2253], ["O", 0.2301, 0.8246, 0.662], ["Sc", 0.8845, 0.9567, 0.5197], ["O", 0.4422, 0.0978, 0.722], ["O", 0.2576, 0.5257, 0.1888], ["Al", 0.7691, 0.9214, 0.0711], ["Sc", 0.5135, 0.3969, 0.4771], ["O", 0.8997, 0.9086, 0.3306], ["Al", 0.8702, 0.1501, 0.9834], ["Sc", 0.7833, 0.3202, 0.783], ["O", 0.5544, 0.9651, 0.9293], ["N", 0.8933, 0.6615, 0.3497], ["O", 0.5994, 0.7699, 0.0378], ["Sc", 0.7452, 0.7847, 0.3183], ["O", 0.0355, 0.0723, 0.4889], ["N", 0.9542, 0.9815, 0.699], ["N", 0.3659, 0.4161, 0.3646], ["O", 0.9187, 0.5576, 0.5974], ["N", 0.7822, 0.1392, 0.8535], ["O", 0.1704, 0.985, 0.146], ["O", 0.6381, 0.2678, 0.4832], ["N", 0.5291, 0.5069, 0.8919], ["Al", 0.6414, 0.8467, 0.6391], ["Al", 0.0521, 0.1023, 0.6485], ["Al", 0.9722, 0.5578, 0.7445], ["Sc", 0.2028, 0.7853, 0.4736], ["N", 0.6982, 0.499, 0.7143], ["O", 0.4871, 0.1926, 0.9684], ["O", 0.598, 0.5469, 0.4294], ["O", 0.1439, 0.3986, 0.4918], ["N", 0.54, 0.7771, 0.316], ["N", 0.0894, 0.3795, 0.0124], ["O", 0.3832, 0.835, 0.838], ["Al", 0.7897, 0.2421, 0.4822], ["Al", 0.8899, 0.6823, 0.5118], ["O", 0.4755, 0.5594, 0.1819], ["Sc", 0.3896, 0.9267, 0.9885], ["Al", 0.7156, 0.6765, 0.0845], ["Sc", 0.5921, 0.1105, 0.8388], ["Sc", 0.1789, 0.8103, 0.1484], ["Sc", 0.979, 0.3814, 0.5876], ["Sc", 0.296, 0.0693, 0.2361], ["Sc", 0.9117, 0.4526, 0.0044], ["O", 0.7723, 0.605, 0.96], ["O", 0.3749, 0.3872, 0.0004]]}, "structure_after_r2scan": {"lattice_angstrom": [[11.27, 0.27, -0.006], [0.27, 11.389, 0.29], [-0.006, 0.29, 11.453]], "sites_fractional": [["O", 0.9176, 0.3274, 0.4214], ["Al", 0.1236, 0.01, 0.9874], ["O", 0.3085, 0.5877, 0.764], ["O", 0.4455, 0.9902, 0.1679], ["Al", 0.1997, 0.0603, 0.4793], ["O", 0.8194, 0.2948, 0.0217], ["Al", 0.5409, 0.4478, 0.752], ["Sc", 0.083, 0.334, 0.8262], ["O", 0.0674, 0.464, 0.2577], ["Al", 0.5665, 0.6104, 0.3041], ["Sc", 0.4606, 0.8875, 0.4293], ["O", 0.5615, 0.0252, 0.4055], ["N", 0.146, 0.7373, 0.3053], ["Sc", 0.5716, 0.1082, 0.5549], ["O", 0.2676, 0.6182, 0.5056], ["N", 0.9141, 0.4273, 0.829], ["N", 0.7926, 0.888, 0.9154], ["O", 0.5901, 0.3637, 0.109], ["Sc", 0.0649, 0.8209, 0.6991], ["Al", 0.929, 0.5522, 0.2395], ["O", 0.0183, 0.2433, 0.6902], ["O", 0.9822, 0.6937, 0.8014], ["O", 0.9967, 0.6006, 0.0855], ["O", 0.2503, 0.6058, 0.9978], ["O", 0.0293, 0.1467, 0.9731], ["Al", 0.3335, 0.1999, 0.6668], ["Sc", 0.2632, 0.4918, 0.6317], ["Sc", 0.4148, 0.3908, 0.1922], ["Al", 0.6526, 0.6033, 0.8474], ["Al", 0.1386, 0.5105, 0.09], ["O", 0.2723, 0.2938, 0.7792], ["Sc", 0.8774, 0.0902, 0.2721], ["N", 0.3586, 0.7889, 0.1198], ["Al", 0.5259, 0.3579, 0.9679], ["Sc", 0.7238, 0.5473, 0.5604], ["O", 0.4422, 0.4426, 0.6382], ["N", 0.2206, 0.0931, 0.6353], ["Al", 0.6357, 0.8447, 0.9003], ["N", 0.2848, 0.9467, 0.4018], ["Sc", 0.2131, 0.5309, 0.3615], ["O", 0.0053, 0.2039, 0.2169], ["N", 0.744, 0.746, 0.5273], ["O", 0.5918, 0.3129, 0.8236], ["Sc", 0.3171, 0.2159, 0.9511], ["N", 0.0181, 0.7971, 0.5235], ["Sc", 0.0681, 0.3055, 0.3444], ["O", 0.6679, 0.9324, 0.1924], ["Al", 0.0847, 0.2392, 0.0876], ["N", 0.4143, 0.2218, 0.5314], ["Al", 0.7391, 0.3294, 0.1514], ["Al", 0.3476, 0.5286, 0.9045], ["O", 0.1008, 0.4752, 0.7086], ["O", 0.8057, 0.3466, 0.6016], ["O", 0.7268, 0.1984, 0.2384], ["N", 0.6116, 0.7487, 0.7815], ["Sc", 0.315, 0.9727, 0.7445], ["Al", 0.515, 0.8393, 0.1767], ["O", 0.8193, 0.1102, 0.4434], ["O", 0.8352, 0.7766, 0.1187], ["O", 0.4909, 0.8417, 0.5974], ["O", 0.4275, 0.2029, 0.2631], ["O", 0.8351, 0.4453, 0.18], ["Al", 0.3558, 0.6318, 0.1188], ["Sc", 0.4195, 0.7295, 0.7296], ["O", 0.2141, 0.1814, 0.3696], ["N", 0.7107, 0.9793, 0.6521], ["O", 0.2365, 0.2021, 0.1104], ["Sc", 0.5766, 0.0941, 0.2421], ["Sc", 0.9347, 0.7601, 0.9621], ["O", 0.069, 0.8644, 0.9845], ["Al", 0.816, 0.9955, 0.7802], ["Al", 0.3492, 0.2502, 0.3905], ["Al", 0.9983, 0.7863, 0.3484], ["N", 0.2618, 0.0413, 0.9084], ["O", 0.854, 0.0475, 0.0965], ["O", 0.7033, 0.6308, 0.2334], ["O", 0.2372, 0.8305, 0.6584], ["Sc", 0.8808, 0.9638, 0.5311], ["O", 0.4541, 0.1007, 0.7279], ["O", 0.2632, 0.5216, 0.1877], ["Al", 0.7758, 0.9211, 0.0766], ["Sc", 0.5019, 0.3835, 0.4875], ["O", 0.8918, 0.9102, 0.3344], ["Al", 0.8639, 0.1519, 0.9771], ["Sc", 0.778, 0.33, 0.774], ["O", 0.5504, 0.9724, 0.9277], ["N", 0.9021, 0.6586, 0.3552], ["O", 0.5987, 0.7746, 0.0461], ["Sc", 0.7404, 0.7831, 0.3272], ["O", 0.0418, 0.0664, 0.4956], ["N", 0.9663, 0.9773, 0.7081], ["N", 0.3663, 0.4081, 0.3637], ["O", 0.9098, 0.5601, 0.6017], ["N", 0.7793, 0.1421, 0.8426], ["O", 0.1684, 0.9846, 0.1394], ["O", 0.6377, 0.2589, 0.4858], ["N", 0.5123, 0.5238, 0.891], ["Al", 0.6519, 0.8285, 0.6395], ["Al", 0.0568, 0.0991, 0.6499], ["Al", 0.9676, 0.5551, 0.7486], ["Sc", 0.2067, 0.787, 0.4723], ["N", 0.6837, 0.5086, 0.7231], ["O", 0.4893, 0.1981, 0.9801], ["O", 0.6032, 0.5219, 0.432], ["O", 0.1384, 0.407, 0.4823], ["N", 0.5404, 0.7687, 0.3235], ["N", 0.0872, 0.3837, 0.0092], ["O", 0.3788, 0.8315, 0.8497], ["Al", 0.7919, 0.2566, 0.4786], ["Al", 0.9001, 0.6912, 0.5133], ["O", 0.4802, 0.5602, 0.1892], ["Sc", 0.3883, 0.9266, 0.9903], ["Al", 0.719, 0.6771, 0.0903], ["Sc", 0.5865, 0.1254, 0.8498], ["Sc", 0.1785, 0.8106, 0.1443], ["Sc", 0.9875, 0.3868, 0.5784], ["Sc", 0.2903, 0.0648, 0.2342], ["Sc", 0.9043, 0.455, 0.0036], ["O", 0.7627, 0.6014, 0.9654], ["O", 0.3663, 0.3916, 0.9969]]}, "run_times": ["r²SCAN and HSE06 on the channel's crystal in our DFT code (8 atoms): 8 s on 16 vCPUs (Intel Xeon).", "melt, quench and vibrations of the glass with PET-MAD, 6 runs (120 atoms): 1,239 to 2,184 s each on 4 vCPUs (AMD EPYC, Intel Xeon).", "r²SCAN relaxation of the glass in our DFT code, 6 runs (120 atoms): 134 to 387 s each on 16 vCPUs (AMD EPYC).", "levels of the glass in our DFT code, once with HSE06 and twice with dielectric-dependent PBE0, 6 runs (120 atoms): 192 to 407 s each on 16 vCPUs (AMD EPYC).", "melt and quench of the insulator on the channel with PET-MAD, 10 runs (289 atoms): 749 to 1,303 s each on 16 vCPUs (AMD EPYC, Intel Xeon).", "r²SCAN relaxation of the stack in our DFT code, 10 runs (385 atoms): 165 to 836 s each on 16 vCPUs (AMD EPYC, Intel Xeon)."]}